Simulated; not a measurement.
{"formula": "HfTi4Al", "space_group": "Cmmm", "property": "magnetic ground state among collinear orders", "method": {"name": "r²SCAN", "program": "dft", "known_error": "On metals with no moment on V to Ni or in an f shell in our tests, it told rightly whether a magnet has a net moment or is an antiferromagnet in 4 of 7, gave moments to 7 of 18 that have no magnetic order, and made weak magnets' moments several times too large. Its competing phases and elements may have used any of our builds. Put on one zero, their energies agreed within 0.13 meV per atom in nine of ten, but about one magnetic run in fifty ended in another state."}, "notes": ["The moments are spins alone, and a site's is that within a sphere whose radius is about 0.4 of its atom's shortest bond.", "A label such as Ti1 counts that element's sites, in the structure's order.", "The values with spin–orbit coupling rest on a further run, with no atom moved and the spins started along c. All the others leave it out."], "caution": "Some of these results are doubtful; see the notes after them.", "values": {"magnetic_order": "antiferromagnetic", "kind_of_order_is_decided_in_this_method": false, "net_moment_μB_per_formula_unit": 0.0, "site_moments_μB": {"Ti1": [0.19, -0.19], "Ti2": [0.39, -0.39]}, "with_spin_orbit": {"sizes_of_spin_moments_μB": {"Ti": {"from": 0.18, "to": 0.38}}}, "without_it_on_the_same_k_points": {"sizes_of_spin_moments_μB": {"Ti": {"from": 0.18, "to": 0.39}}}, "list_of_orders": [{"order": "spins opposed in all of the Ti2–Ti2 pairs at 2.91 Å (0.3 μB on only half of the Ti)", "energy_meV_per_magnetic_atom": -1.6}, {"order": "no moments", "energy_meV_per_magnetic_atom": 0}]}, "structure": {"cell": {"a": 4.161, "b": 12.388, "c": 4.125}, "sites": [["Hf", "2a", 0, 0, 0], ["Ti", "4i", 0, 0.3297, 0], ["Ti", "4j", 0, 0.1676, 0.5], ["Al", "2c", 0.5, 0, 0.5]], "relaxed_in": "r²SCAN", "starting_structure": "a calculated one from the Alexandria database"}, "ground_state": {"method": "r²SCAN", "program": "dft", "energy_above_hull_meV_per_atom": 68}, "notes_on_the_results": {"notes": ["By their coarse meshes of k-points, the list's energies can be several meV off.", "The magnetic order is undecided, since the lowest states are too close to rank with confidence. The values are for one of them. Spins are opposed in all of the Ti2–Ti2 pairs at 2.92 Å and in none at 4.12 Å. The spins form alternating (010) layers, 2.0 to 4.2 Å apart. DFT often gives a metal weak moments that the real one lacks, so this one's may not be real.", "This is the lowest state found from 11 collinear starts. The list's distances and energies, per magnetic atom, are from rougher runs with fewer k-points, on the structure relaxed from parallel spins. The order that ends lowest has all of Ti1–Ti1 at 2.87 Å and all of Ti2–Ti2 at 2.91 Å opposed. With the two compared states relaxed and with the full k-points, this state lies 2.1 meV per magnetic atom below the state without moments. The atoms that count as magnetic here are half of the Ti."]}}